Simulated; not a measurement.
{"formula": "NiAmAtO6", "space_group": "P312", "property": "electric field gradients and quadrupole couplings", "method": {"name": "r²SCAN+U (U = 2.4 eV on Ni)", "program": "dft", "known_error": "In our tests on 74 crystals, none a known magnet or with a U, 83 quadrupole couplings lay typically 10% from the measured ones, but small ones can be far off, and in four salts with nearly degenerate d orbitals Fe's Mössbauer splittings were mostly 1.6 to 3 times too large."}, "notes": ["The gradients are for atoms at rest. Vzz is the tensor's principal value of largest size. A coupling is the size of eQVzz/h, for the isotope's tabulated quadrupole moment Q (Stone, IAEA, INDC(NDS)-0833, 2021).", "Spin–orbit coupling is left out, which can move the gradients at and beside Am and At. In our tests it moved some heavy elements' by next to nothing, and Bi's in Bi₂Se₃ by over half.", "We haven't compared a gradient at At with measurement, so the known error doesn't cover it.", "The gradients are those of the magnetic state, whose order, uneven filling of the orbitals or slight distortion can give a site a gradient or an asymmetry that the structure's symmetry forbids. Where it makes a site's atoms differ, the largest is given. An NQR line leaves out the hyperfine field of that order, which would split it.", "The remaining notes are on the crystal's structure and ground state.", "Nearly all the compounds of Am and At from which the hull is built are copies of like elements' compounds, so a missing competing phase is likelier than usual.", "Spin–orbit coupling, left out unless a result names it, is strong in At. In our r²SCAN tests it raised four astatides' formation energies by 0.2 eV per At atom, lowered KAtF₄'s by as much, and narrowed the astatides' gaps by up to 0.9 eV.", "A partly filled 5f shell has several states in r²SCAN, and a calculation can end in one that is up to 0.1 eV per atom above the lowest, with another gap and another ranking of the magnetic orders. In our tests against measurement, r²SCAN bound trivalent americium too weakly, by about 0.8 eV for each Am atom, and tetravalent by 0.4. So it can make americium divalent where it really isn't.", "The ground state's moments on americium are the spins alone, without the orbital moments that spin–orbit coupling brings. In trivalent americium, the usual kind, the orbital moment cancels the spin, so americium may really have no moment.", "r²SCAN puts the filled 5f levels of americium too high and the empty ones too low, which can close a gap, and then makes its magnetic order unreliable.", "The ground state's two gaps alone don't show whether spin–orbit coupling has inverted the bands.", "r²SCAN+U can choose the wrong magnetic order, or give one to a crystal that really has none."], "caution": "Some of these results are doubtful; see the notes after them.", "structure": {"cell": {"a": 5.299, "c": 4.825}, "sites": [["Ni", "1a", 0, 0, 0], ["Am", "1d", "1/3", "2/3", 0.5], ["At", "1e", "2/3", "1/3", 0], ["O", "6l", 0.3226, -0.0023, 0.7621]], "relaxed_in": "r²SCAN+U (U = 2.4 eV on Ni)", "starting_structure": "a guess, made by putting other elements into another crystal's structure, with its cell estimated from like compounds, by learned potentials and a fit to DFT's volumes"}, "values": {"sites": {"Ni": {"Vzz_1e21_V_per_m2": 0.0}, "Am": {"Vzz_1e21_V_per_m2": null}, "At": {"Vzz_1e21_V_per_m2": -3.46, "asymmetry": 0.0}, "O": {"Vzz_1e21_V_per_m2": -8.28, "asymmetry": 0.75, "Vzz_axis": "at 82° to its shortest bond (to Ni)", "isotope": "17O", "quadrupole_coupling_size_MHz": 5.13, "highest_NQR_line_MHz": 1.41}}}, "ground_state": {"method": "r²SCAN+U", "program": "dft", "energy_above_hull_meV_per_atom": 99, "magnetic_order": "ferromagnetic"}, "notes_on_the_results": {"notes": ["In 10²¹ V/m², Vzz comes out as −11.2 (asymmetry 0.00) at Am. That isn't given as a value, since the f shell may be partly filled, and this calculation can't be relied on for which of its orbitals are filled.", "By Löwdin's projections, O's p orbital along the axis of Vzz holds 1.78 electrons, and the two across it 1.58 each on average. These counts move charge from anions to cations, so they compare only between sites with like neighbours, and to about 0.03 electron. In our tests such counts followed large changes of a gradient, but not always those of about 10%.", "At Ni, Vzz is under 0.005 in size, and is counted as zero.", "At At, a coarser mesh of k-points may change the gradient by up to a quarter, or by 0.04 × 10²¹ V/m² where it is small.", "The remaining notes are on the crystal's structure and ground state.", "The electrons with a U may settle in several states, and this is the lowest that a search found in this cell.", "The crystal comes out as a metal with its U, which suits insulators: a U favours moments, and an order of charges or orbitals that would open a gap can be missed."]}, "run_times": {"this_property": ["r²SCAN+U single point with electric field gradients, 2 runs (9 atoms, spin-polarised): 1.9 min (1,872 k-points) and 4.3 min (4,116 k-points) on 16 vCPUs (Intel Xeon).", "r²SCAN+U single point (9 atoms, 1,536 k-points, spin-polarised): 56 s on 16 vCPUs (AMD EPYC).", "Together these used 1.9 vCPU-hours."]}}